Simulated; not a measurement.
{"formula": "Zr3BSe2", "space_group": "Fddd", "property": "plasma frequency and Fermi velocity", "method": {"name": "r²SCAN", "program": "The DFT code and BoltzTraP2 26.3.1", "known_error": "In our tests on 28 metals, its plasma frequencies missed the measured ones by 13% in the median and were mostly too high, most of all in the magnets Fe and FeSn, at 1.7 and 2.6 times the measured."}, "notes": ["BoltzTraP2 interpolated the bands from 1431 irreducible k-points. The sums over the Fermi surface are at 300 K, without spin–orbit coupling. The plasma frequency is Drude's, unscreened. All electrons are taken to have one mean free path λ, which isn't calculated. Correlations that make electrons heavier are left out."], "values": {"plasma_frequency_eV": 1.47, "rms_fermi_velocity_1e5_m_per_s": 2.43, "resistivity_times_mean_free_path_1e-16_ohm_m2": 63.5, "lowest_plasma_frequency_eV": 1.04, "highest_plasma_frequency_eV": 1.83, "resistivity_times_mean_free_path_along_best_axis_1e-16_ohm_m2": 48.8, "resistivity_times_mean_free_path_along_worst_axis_1e-16_ohm_m2": 105}, "structure": {"origin_choice": 2, "cell": {"a": 7.632, "b": 10.615, "c": 22.206}, "sites": [["Zr", "16e", 0.3256, 0.125, 0.125], ["Zr", "32h", 0.1015, 0.3524, 0.217], ["B", "16g", 0.125, 0.125, 0.0413], ["Se", "16g", 0.125, 0.125, 0.3797], ["Se", "16g", 0.125, 0.125, 0.5455]], "relaxed_in": "r²SCAN", "starting_structure": "a calculated one from the Alexandria database"}, "ground_state": {"method": "r²SCAN", "program": "dft", "energy_above_hull_meV_per_atom": 56, "magnetic_order": "none"}, "notes_on_the_results": {"notes": ["The plasma frequency is 1.83 eV along b, 1.41 along c and 1.04 along a, with a root mean square of 1.47. On their own k-mesh, these sums have 0.26 states per eV and atom at the Fermi level.", "The resistivity times λ is 48.8 × 10⁻¹⁶ Ω m² along b, 58.1 along c and 105 along a, with a harmonic mean of 63.5."]}, "run_times": {"this_property": ["r²SCAN single point with band energies, 10 runs (24 atoms, 96 k-points): from 26 s (bands at 40 k-points) to 3.7 min (bands at 320 k-points) on 16 vCPUs (Intel Xeon), summing to 18 min.", "BoltzTraP2, band interpolation and Boltzmann transport, 5 runs (24 atoms, 9 bands): from 3 s (40 irreducible k-points) to 13 s (1,431 irreducible k-points) on 4 vCPUs (AMD EPYC), summing to 27 s.", "Together these used 5.0 vCPU-hours."]}}